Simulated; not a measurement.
{"formula": "MnCo3Ga2", "space_group": "Cmmm", "property": "relaxed structure and formation energy", "method": {"name": "r²SCAN", "program": "dft", "known_error": "On magnetic metals in our tests, it missed measured formation enthalpies by 0.08 eV per atom and volumes by 2% on average. Its competing phases and elements may have used one too. Put on one zero, their energies agreed within 0.13 meV per atom in nine of ten, but about one magnetic run in fifty ended in another state."}, "notes": ["A learned potential took the relaxation's first steps, and DFT finished it. No distortion of lower symmetry was looked for, except any that an order of spins or orbitals brings, so the crystal may be unstable against one.", "The hull is built from a list of measured and predicted phases of these elements, in the same method. Most of those were relaxed by a learned potential and then loosely by DFT, which in a few left the potential's cell as it was.", "In our tests the cohesive energies of 22 transition metals missed by 0.4 eV per atom on average, and a compound carries its elements' errors in proportion.", "The states at the Fermi level are averaged over about 0.1 eV.", "A label such as Co1 counts that element's sites, in the structure's order.", "The formation energy is relative to antiferromagnetic δ-Mn (lower in r²SCAN than its usual form), ferromagnetic fcc Co (lower in r²SCAN than its usual form) and α-Ga.", "r²SCAN puts the magnetic metals Cr, Fe and Co too low in energy beside many of their compounds, so one that has been made can seem unstable, most of all where that element is among its competing phases. In our tests, the formation energies of CoSb, Co₂P, Zr₂Co, HfCo₂, FeGe, FeSi and Cr₃Si lay about 0.1 to 0.2 eV per atom above measured ones, but those of Pt's alloys with Cr or Fe (CrPt₃, FePt, FePt₃ and Fe₃Pt) lay about as far below.", "r²SCAN can give a metal moments that are too large, or that the real one lacks, and can choose the wrong order."], "structure": {"cell": {"a": 3.989, "b": 11.938, "c": 2.967}, "sites": [["Mn", "2a", 0, 0, 0], ["Co", "2c", 0.5, 0, 0.5], ["Co", "4j", 0, 0.1702, 0.5], ["Ga", "4i", 0, 0.339, 0]], "relaxed_in": "r²SCAN", "before_relaxation": {"source": "a calculated one from the Alexandria database", "space_group": "Cmmm", "cell": {"a": 4.024, "b": 12.069, "c": 2.93}, "sites": [["Mn", "2a", 0, 0, 0], ["Co", "2c", 0.5, 0, 0.5], ["Co", "4j", 0, 0.1679, 0.5], ["Ga", "4i", 0, 0.3382, 0]]}}, "values": {"formation_energy_eV_per_atom": -0.205, "energy_above_hull_meV_per_atom": 14, "cohesive_energy_eV_per_atom": 4.05, "band_gap_eV": 0.0, "states_at_fermi_level_per_eV_per_atom": 0.44, "unenhanced_sommerfeld_coefficient_mJ_per_K2_per_mol_of_atoms": 1.04, "density_g_per_cm3": 8.73, "volume_Å3_per_atom": 11.77, "magnetic_order": "antiferromagnetic", "kind_of_order_is_decided_in_this_method": true, "net_moment_μB_per_formula_unit": 0.0, "dimensions_of_bonding": 3, "is_polar": false, "nearest_neighbours_Å": {"Co–Ga": 2.43, "Mn–Co": 2.49}, "neighbours": {"Mn": "8 Co (4 at 2.49 and 4 at 2.52 Å), 4 Ga at 2.77 Å and 2 Mn at 2.97 Å", "Co1": "4 Ga at 2.43 Å, 4 Mn at 2.49 Å and 4 Co at 2.85 Å", "Co2": "6 Ga (4 at 2.49 and 2 at 2.50 Å), 2 Mn at 2.52 Å and 4 Co (2 at 2.76 and 2 at 2.85 Å)", "Ga": "8 Co (2 at 2.43, 4 at 2.49 and 2 at 2.50 Å), 2 Mn at 2.77 Å and 4 Ga (2 at 2.91 and 2 at 2.97 Å)"}, "lowest_mixture_of_other_formulas": [{"formula": "Mn2Co5Ga3", "space_group": "R-3m", "share_of_atoms": 0.833, "formation_energy_eV_per_atom": -0.221, "structure_is_by_analogy": true}, {"formula": "CoGa", "space_group": "Pm-3m", "share_of_atoms": 0.167, "formation_energy_eV_per_atom": -0.189, "structure_is_from": "the Materials Project"}], "energy_above_that_mixture_meV_per_atom": 11}, "notes_on_the_results": {"notes": ["The crystal lies 14 meV per atom above another structure of this formula, one built by analogy with a form of TiCo₃Ga₂, in space group P-3m1. That structure has a formation energy of −0.219 eV per atom and 11.6 Å³ per atom, and is listed with 12 atoms in its primitive cell. On its own mesh of k-points, that structure's gap is zero in r²SCAN.", "The relaxed crystal is itself among the listed phases, one from Alexandria."]}, "run_times": {"relaxation_and_ground_state": ["The learned potential PET-OMat, first guess at the structure, which DFT may not use (6 atoms): 7 s on 4 vCPUs (AMD EPYC).", "r²SCAN single point, 4 runs (6 atoms, spin-polarised): from 9 s (120 k-points) to 21 s (1,188 k-points) on 4 vCPUs (AMD EPYC), summing to 51 s.", "r²SCAN single point, 6 runs (12 atoms, spin-polarised): from 7 s (320 k-points, light settings) to 16 s (378 k-points, light settings) on 16 vCPUs (AMD EPYC), summing to 62 s.", "r²SCAN relaxation, 3 runs (spin-polarised): from 11 s (6 atoms, 560 k-points, 6 steps) to 33 s (12 atoms, 300 k-points, 7 steps) on 16 vCPUs (AMD EPYC), summing to 62 s.", "r²SCAN single point, 5 runs (6 atoms, 640 k-points, spin-polarised, light settings): 56 s to 3.5 min each on 4 vCPUs (AMD EPYC), summing to 11 min.", "r²SCAN single point, 5 runs (12 atoms, spin-polarised, light settings): from 35 s to 3.8 min (both of those: 320 k-points) on 16 vCPUs (AMD EPYC), summing to 10 min.", "r²SCAN single point with band energies (12 atoms, 594 k-points, bands at 276 k-points, spin-polarised): 27 s on 16 vCPUs (AMD EPYC).", "Together these used 4.1 vCPU-hours."]}}